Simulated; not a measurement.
{"formula": "CsCeF6", "space_group": "P4_2/m", "property": "band gap", "method": {"name": "HSE06, without phonons or spin–orbit coupling", "program": "dft", "known_error": "We have no test on such magnets, and in our tests on 44 magnetic insulators of 3d metals HSE06 missed the measured gap by 0.7 eV on average."}, "notes": ["The remaining notes are on the crystal's structure and ground state.", "r²SCAN can choose the wrong magnetic order, or give one to a crystal that really has none."], "caution": "The crystal's structure or ground state is in some doubt; see the notes after the results.", "values": {"band_gap_eV": 2.64, "gap_type": "direct", "valence_top_at": "X", "conduction_bottom_at": "X", "least_direct_gap_eV": 2.64, "sizes_of_the_largest_moments_within_atomic_spheres_μB": {"F": 0.49}}, "structure": {"cell": {"a": 6.019, "c": 9.255}, "sites": [["Cs", "2a", 0, 0, 0], ["Ce", "2f", 0.5, 0.5, 0.25], ["F", "4j", 0.3673, 0.4077, 0], ["F", "8k", 0.2221, 0.2939, 0.2823]], "relaxed_in": "r²SCAN", "starting_structure": "a calculated one from the Alexandria database"}, "ground_state": {"method": "r²SCAN", "program": "dft", "energy_above_hull_meV_per_atom": 101, "band_gap_eV": 0.97, "magnetic_order": "ferromagnetic", "kind_of_order_is_decided_in_this_method": false}, "notes_on_the_results": {"notes": ["Both edges belong to the minority spin.", "The remaining notes are on the crystal's structure and ground state.", "The magnetic order is undecided, since the lowest states are too close to rank with confidence."]}, "run_times": {"this_property": ["HSE06 single point with band energies (16 atoms, 32 k-points, bands at 1 k-point, spin-polarised): 2.4 min on 16 vCPUs (Intel Xeon)."]}}